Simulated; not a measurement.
{"formula": "MgAl2Si2", "space_group": "P-3m1", "property": "Raman spectrum", "method": {"name": "harmonic modes at Γ, from force constants by perturbation theory in r²SCAN", "program": "The DFT code, with our own scripts for the modes and their symmetries", "known_error": "In our tests on 8 metals, half of 23 measured Raman lines were met within 2.1%, but three were 13 to 15% off."}, "notes": ["Only a few kinds of bond are examined in naming a mode's motion, so it may also stretch others.", "The lines' areas aren't calculated.", "The k-points can move a metal's low modes far: in our tests a denser mesh raised one by half in one metal, and made a large imaginary one real in another."], "caution": "Some of these results are doubtful; see the notes after them.", "values": {"lines_allowed_by_symmetry": 4, "strongest_line_cm-1": null, "strongest_line_percent_of_area": null, "strongest_line_efficiency_1e-9_per_cm_per_sr": null, "total_efficiency_1e-9_per_cm_per_sr": null, "lines": [{"frequency_cm-1": 137, "symmetry": "Eg", "kinetic_energy_and_motion": "Si 55%, Al 45%"}, {"frequency_cm-1": 237, "symmetry": "A1g", "kinetic_energy_and_motion": "Al 85%, Si 15%"}, {"frequency_cm-1": 309, "symmetry": "A1g", "kinetic_energy_and_motion": "Si 85%, Al 15%; stretches Al–Si"}, {"frequency_cm-1": 388, "symmetry": "Eg", "kinetic_energy_and_motion": "Al 55%, Si 45%; stretches Al–Si"}], "optical_modes_by_where_symmetry_allows_them": {"Raman": "2A1g + 2Eg", "infrared": "2A2u + 2Eu"}}, "structure": {"cell": {"a": 4.065, "c": 6.668}, "sites": [["Mg", "1a", 0, 0, 0], ["Al", "2d", "1/3", "2/3", 0.3661], ["Si", "2d", "1/3", "2/3", 0.7543]], "relaxed_in": "r²SCAN", "starting_structure": "a calculated one from the Materials Project"}, "ground_state": {"method": "r²SCAN", "program": "dft", "energy_above_hull_meV_per_atom": 38, "magnetic_order": "none"}, "notes_on_the_results": {"notes": ["In r²SCAN the crystal has no gap, so any laser would be in resonance.", "A separate calculation of its harmonic spectrum, by frozen waves, found no imaginary mode at its own wavevectors."]}, "run_times": {"this_property": ["r²SCAN DFPT Γ-point phonons with their ground state (5 atoms, 1,125 k-points): 49 s on 16 vCPUs (AMD EPYC)."]}}